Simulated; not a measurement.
{"formula": "K2InUBr6", "space_group": "C2/m", "property": "refractive index and optical absorption", "method": {"name": "r²SCAN+U by independent particles, moved to HSE06's gap, without excitons, local fields, phonons or spin–orbit coupling", "program": "dft", "known_error": "We have no test on magnets, and in our tests on 54 other crystals with direct gaps over 1.2 eV, it missed the refractive index measured below the gap by 3% on average."}, "notes": ["In a magnet one shift for all transitions is crude, and those within an ion's own shell, which colour many such crystals, are missing. With uranium, spin–orbit coupling could lower the edge by anything from almost nothing to about 1.2 eV, and no value from this spectrum is corrected for that. If p, d or f levels of uranium form a band edge, spin–orbit coupling mixes them, which can brighten a weak or forbidden transition, though not one that parity forbids. r²SCAN+U misplaces the f levels of uranium, so the transitions from or to them are unreliable.", "Spin–orbit coupling, which is left out, splits a partly filled f shell, and may change the gap and this spectrum markedly.", "The onsets share the error of HSE06's gap. We have no test on such magnets, and in our tests on four magnetic dioxides of actinides HSE06 missed the measured gap by 0.3 eV on average.", "Coordinates of k are in the reciprocal axes of the conventional cell.", "The remaining notes are on the crystal's structure and ground state.", "The ground state's moments on uranium are the spins alone, without the orbital moments that spin–orbit coupling brings. The real moments on uranium, and their order, may be quite different, or they may vanish.", "In our tests on UO₂, CeO₂ and CeF₃, the gap in r²SCAN+U was about 1 to 3 eV too narrow (against the measured gaps in Chen and Kaltsoyannis, J. Phys. Chem. C 126, 11426, 2022; Lukens et al., Chemical Science, 2023; and Itoh et al., Journal of Luminescence, 2009).", "With spin–orbit coupling a gap in r²SCAN+U is usually too narrow, so it needn't be nearer the real one than the gap without.", "r²SCAN+U can choose the wrong magnetic order, or give one to a crystal that really has none."], "caution": "The crystal's structure or ground state is in some doubt; see the notes after the results.", "structure": {"cell": {"a": 14.008, "b": 8.307, "c": 8.234, "beta": 123.78}, "sites": [["K", "4i", 0.2488, 0, 0.7134], ["In", "2a", 0, 0, 0], ["U", "2d", 0, 0.5, 0.5], ["Br", "4i", 0.2718, 0, 0.1341], ["Br", "8j", 0.079, 0.2551, 0.3464]], "relaxed_in": "r²SCAN+U (U = 1 eV on uranium)", "starting_structure": "a calculated one from the Alexandria database"}, "values": {"refractive_index_at_long_wavelengths": 1.81, "electronic_permittivity": 3.29, "refractive_index_at_589_nm": 1.89, "refractive_index_at_589_nm_by_polarisation": {"at 4° from a": 1.88, "along b": 1.88, "nearly perpendicular to the ab plane": 1.9}, "birefringence_at_long_wavelengths": 0.015, "birefringence_at_589_nm": 0.014, "abbe_number": 12, "onset_of_direct_absorption_at_1_per_μm_eV": 2.91, "onset_above_band_gap_eV": 0.1, "onset_of_direct_absorption_at_10_per_μm_eV": 3.49, "direct_absorption_at_589_nm_per_μm": 0, "efficiency_of_an_ideal_solar_cell_0.5_μm_thick_by_direct_absorption_percent": 5.4}, "ground_state": {"method": "r²SCAN+U", "program": "dft", "energy_above_hull_meV_per_atom": 60, "magnetic_order": "ferromagnetic", "kind_of_order_is_decided_in_this_method": false}, "notes_on_the_results": {"notes": ["Every transition is moved up by 0.57 eV, which makes the least direct gap 2.85 eV, as in HSE06. The band gap in HSE06 is 2.80 eV, and without phonons nothing is absorbed between the two.", "The transition across r²SCAN+U's least direct gap, at the zone-boundary point k = (0, 0, 0.5), is weak: its Kane energy 2|p|²/m is 0.26 eV, as a mean over polarisations. That is summed over the 3 transitions within about 0.03 eV of the lowest. The first transition at that point whose mean Kane energy is 1 eV or more lies 1.30 eV higher.", "The polarisations' onsets lie close together: their spread, from where one reaches 1 per μm to where all do, is 0.07 eV.", "Up to 10 eV, the mean ε₂, smoothed by 0.1 eV, has peaks of 0.79 at 3.4 eV, 2.9 at 4.8 eV, 4.0 at 6.4 eV and 3.5 at 9.5 eV.", "Sunlight (AM1.5G) offers 3.1 mA/cm² above the band gap of 2.80 eV, of which a film 500 nm thick on a mirror, with no reflection at its front, absorbs 2.4. With only the radiative loss of a perfect absorber with that gap, a film's efficiency would be 5.4%.", "The remaining notes are on the crystal's structure and ground state.", "The magnetic order is undecided, since the lowest states are too close to rank with confidence. The spins lie 8.1 Å or more apart and hardly couple, so they would be paramagnetic at all but the lowest temperatures.", "The gap depends on the order: in r²SCAN+U and on the same k-points, another state, with opposed spins and no net moment, has a gap that is 0.14 eV wider."]}, "run_times": {"this_property": ["HSE06 single point with band energies, 2 runs (10 atoms, 3×3×3 k-mesh, bands at 7 k-points, spin-polarised): 4.6 to 8.0 min each on 16 vCPUs (Intel Xeon).", "PBEsol+U single point, 2 runs (10 atoms, 6 k-points, spin-polarised): 12 to 43 s each on 4 vCPUs (Intel Xeon).", "PBEsol+U search for the lowest filling of the orbitals (10 atoms, 6 k-points, spin-polarised, light settings): 2.1 min on 4 vCPUs (Intel Xeon).", "r²SCAN+U single point with independent-particle optics, 2 runs (10 atoms, 120 k-points, spin-polarised): 40 s (1 k-point for the optics, 34 empty bands) and 12 min (79 empty bands, k·p interpolation between the k-points) on 16 vCPUs (Intel Xeon).", "Together these used 6.9 vCPU-hours."]}}